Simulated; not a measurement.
{"formula": "BiCrTe2", "space_group": "R-3m", "property": "altermagnetism and spin splitting", "method": {"name": "r²SCAN+rVV10", "program": "dft", "known_error": "Its classing of a given order agreed with a second analysis for all 137 antiferromagnets in our tests, so it is as sure as the calculated order and structure."}, "notes": ["These values belong to the calculated collinear order, which may well not be the real one, and another order would have others.", "The values leave out spin–orbit coupling.", "The remaining notes are on the crystal's structure and ground state.", "r²SCAN+rVV10 can give a metal moments that are too large, or that the real one lacks, and can choose the wrong order."], "caution": "The crystal's structure or ground state is in some doubt; see the notes after the results.", "values": {"is_altermagnet": false, "largest_spin_moment_within_a_sphere_μB": 3.04}, "structure": {"cell": {"a": 3.83, "c": 27.826}, "sites": [["Bi", "3a", 0, 0, 0], ["Cr", "3b", 0, 0, 0.5], ["Te", "6c", 0, 0, 0.1114]], "relaxed_in": "r²SCAN+rVV10", "starting_structure": "a calculated one from the Alexandria database"}, "ground_state": {"method": "r²SCAN+rVV10", "program": "dft", "energy_above_hull_meV_per_atom": 106, "magnetic_order": "antiferromagnetic", "kind_of_order_is_decided_in_this_method": false}, "notes_on_the_results": {"notes": ["In the calculated order, spins are parallel out to 7.66 Å, and opposed in half of the Cr–Cr pairs at 9.54 Å and in none at 10.13 Å. The real crystal's pattern can be another.", "It isn't an altermagnet, since a translation takes one spin's atoms to the other's, which makes the two spins' bands the same at every k-point. None of the orders that were searched is one.", "The remaining notes are on the crystal's structure and ground state.", "The magnetic order is undecided, since the lowest states are too close to rank with confidence."]}}